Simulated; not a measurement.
{"series": "infrared bands: on α-cristobalite SiO₂(101) with 4.9 single silanols per nm²: first HfI₄ binds at O–H and loses I as HI; and in this step HY replaces the grafted group's I with Y, releasing HI", "what_changes": "the molecule HY", "about": "These values are gathered from the members' own records, and the series may have further members that aren't given here. A pair of members is compared in the methods that have both. The methods disagree on it if two put it in opposite orders, each by more than any stated margin, and it's otherwise too close to tell if one is within that margin. Signs are counted likewise. A percentage is null where the mean size is within the margin. Agreement between methods doesn't show that they're right.", "quantities": [{"quantity": "the harmonic wavenumber of the mean O–H stretch of OH on A, after the step, in cm⁻¹", "methods_and_checks": ["Plane-wave PAW DFT on slabs in VASP 6.6.1, with each method's force constants at its own minimum, for the atoms around the named group alone. In the quantity's name, M stands for an added group's central atom, A for one of the face's own atoms other than C, N, O or a chalcogen, and Hal for a halogen. A mean is over r²SCAN+rVV10's modes of that motion, by our code's assignment, whatever their phase or intensity, so neither it nor a highest mode need be where a member's band peaks. The other methods' modes are matched to those. Anharmonicity, which these values lack, lowers a stretch of H by about 4%, or more if it's hydrogen-bonded. Against 27 measured bands of groups on oxides and nitrides, mostly as powders or films, r²SCAN+rVV10's wavenumbers (with anharmonicity for stretches of H, and otherwise harmonic) are a median 1.5% off, or 27 cm⁻¹, with 11 too high. 25 are within 6%, and the worst is 9% off. Of 24 differences of 20 cm⁻¹ or more between like bands, 19 have the right sign, and their median error is 60%. 2 more measured bands couldn't be matched with a calculated one. 1 hadn't finished, and couldn't turn the verdict. That missed our marks, which were a median of 2.5%, nine in ten within 6%, four signs in five, and differences to 50%."], "members": [{"member": "H₂O", "note": "Here it's the mean O–H stretch of OH on Si.", "r²SCAN+rVV10": 3814.0, "rev-vdW-DF2": 3665.0, "PBEsol": 3623.0}, {"member": "H₂S", "note": "Here it's the mean O–H stretch of OH on Si.", "r²SCAN+rVV10": 3803.0, "rev-vdW-DF2": 3663.0, "PBEsol": 3619.0}, {"member": "NH₃", "note": "Here it's the mean O–H stretch of OH on Si.", "r²SCAN+rVV10": 3826.0, "rev-vdW-DF2": 3691.0, "PBEsol": 3640.0}], "agreement": {"margin": 10.0, "all methods": {"on_each_member's_sign": {"agree": 3, "disagree": 0}, "on_each_pair's_order": {"agree": 2, "disagree": 0, "too_close_to_tell": 1}}, "rev-vdW-DF2 against r²SCAN+rVV10": {"on_each_member's_sign": {"agree": 3, "disagree": 0}, "on_each_pair's_order": {"agree": 2, "disagree": 0, "too_close_to_tell": 1}, "mean_difference": -141.0, "mean_absolute_difference_as_percent_of_the_mean_size": 3.7, "mean_absolute_difference_in_changes_between_members_as_percent_of_their_mean_size": 60.9}, "PBEsol against r²SCAN+rVV10": {"on_each_member's_sign": {"agree": 3, "disagree": 0}, "on_each_pair's_order": {"agree": 2, "disagree": 0, "too_close_to_tell": 1}, "mean_difference": -187.0, "mean_absolute_difference_as_percent_of_the_mean_size": 4.9, "mean_absolute_difference_in_changes_between_members_as_percent_of_their_mean_size": 30.4}}}, {"quantity": "the harmonic wavenumber of the mean O–H stretch of hydrogen-bonded OH on A, after the step, in cm⁻¹", "methods_and_checks": ["Plane-wave PAW DFT on slabs in VASP 6.6.1, with each method's force constants at its own minimum, for the atoms around the named group alone. In the quantity's name, M stands for an added group's central atom, A for one of the face's own atoms other than C, N, O or a chalcogen, and Hal for a halogen. A mean is over r²SCAN+rVV10's modes of that motion, by our code's assignment, whatever their phase or intensity, so neither it nor a highest mode need be where a member's band peaks. The other methods' modes are matched to those. Anharmonicity, which these values lack, lowers a stretch of H by about 4%, or more if it's hydrogen-bonded. Against 27 measured bands of groups on oxides and nitrides, mostly as powders or films, r²SCAN+rVV10's wavenumbers (with anharmonicity for stretches of H, and otherwise harmonic) are a median 1.5% off, or 27 cm⁻¹, with 11 too high. 25 are within 6%, and the worst is 9% off. Of 24 differences of 20 cm⁻¹ or more between like bands, 19 have the right sign, and their median error is 60%. 2 more measured bands couldn't be matched with a calculated one. 1 hadn't finished, and couldn't turn the verdict. That missed our marks, which were a median of 2.5%, nine in ten within 6%, four signs in five, and differences to 50%."], "members": [{"member": "H₂O", "note": "Here it's the mean O–H stretch of hydrogen-bonded OH on Si.", "r²SCAN+rVV10": 3489.0, "rev-vdW-DF2": 3323.0, "PBEsol": 3013.0}, {"member": "H₂S", "note": "Here it's the mean O–H stretch of hydrogen-bonded OH on Si.", "r²SCAN+rVV10": 3424.0, "rev-vdW-DF2": 3277.0, "PBEsol": 3193.0}, {"member": "NH₃", "note": "Here it's the mean O–H stretch of hydrogen-bonded OH on Si.", "r²SCAN+rVV10": 3145.0, "rev-vdW-DF2": 2987.0, "PBEsol": 2771.0}], "agreement": {"margin": 10.0, "all methods": {"on_each_member's_sign": {"agree": 3, "disagree": 0}, "on_each_pair's_order": {"agree": 2, "disagree": 1}}, "rev-vdW-DF2 against r²SCAN+rVV10": {"on_each_member's_sign": {"agree": 3, "disagree": 0}, "on_each_pair's_order": {"agree": 3, "disagree": 0}, "mean_difference": -157.0, "mean_absolute_difference_as_percent_of_the_mean_size": 4.7, "mean_absolute_difference_in_changes_between_members_as_percent_of_their_mean_size": 5.5}, "PBEsol against r²SCAN+rVV10": {"on_each_member's_sign": {"agree": 3, "disagree": 0}, "on_each_pair's_order": {"agree": 2, "disagree": 1}, "mean_difference": -360.0, "mean_absolute_difference_as_percent_of_the_mean_size": 10.7, "mean_absolute_difference_in_changes_between_members_as_percent_of_their_mean_size": 71.2}}}, {"quantity": "the harmonic wavenumber of the mean O–H stretch of weakly hydrogen-bonded OH on A and M, after the step, in cm⁻¹", "methods_and_checks": ["Plane-wave PAW DFT on slabs in VASP 6.6.1, with each method's force constants at its own minimum, for the atoms around the named group alone. In the quantity's name, M stands for an added group's central atom, A for one of the face's own atoms other than C, N, O or a chalcogen, and Hal for a halogen. A mean is over r²SCAN+rVV10's modes of that motion, by our code's assignment, whatever their phase or intensity, so neither it nor a highest mode need be where a member's band peaks. The other methods' modes are matched to those. Anharmonicity, which these values lack, lowers a stretch of H by about 4%, or more if it's hydrogen-bonded. Against 27 measured bands of groups on oxides and nitrides, mostly as powders or films, r²SCAN+rVV10's wavenumbers (with anharmonicity for stretches of H, and otherwise harmonic) are a median 1.5% off, or 27 cm⁻¹, with 11 too high. 25 are within 6%, and the worst is 9% off. Of 24 differences of 20 cm⁻¹ or more between like bands, 19 have the right sign, and their median error is 60%. 2 more measured bands couldn't be matched with a calculated one. 1 hadn't finished, and couldn't turn the verdict. That missed our marks, which were a median of 2.5%, nine in ten within 6%, four signs in five, and differences to 50%."], "members": [{"member": "H₂S", "note": "Here it's the mean O–H stretch of weakly hydrogen-bonded OH on Hf and Si.", "r²SCAN+rVV10": 3600.0, "rev-vdW-DF2": 3461.0, "PBEsol": 3333.0}, {"member": "NH₃", "note": "Here it's the mean O–H stretch of weakly hydrogen-bonded OH on Hf and Si.", "r²SCAN+rVV10": 3649.0, "rev-vdW-DF2": 3522.0, "PBEsol": 3472.0}], "agreement": {"margin": 10.0, "all methods": {"on_each_member's_sign": {"agree": 2, "disagree": 0}, "on_each_pair's_order": {"agree": 1, "disagree": 0}}, "rev-vdW-DF2 against r²SCAN+rVV10": {"on_each_member's_sign": {"agree": 2, "disagree": 0}, "on_each_pair's_order": {"agree": 1, "disagree": 0}, "mean_difference": -133.0, "mean_absolute_difference_as_percent_of_the_mean_size": 3.7, "mean_absolute_difference_in_changes_between_members_as_percent_of_their_mean_size": 24.5}, "PBEsol against r²SCAN+rVV10": {"on_each_member's_sign": {"agree": 2, "disagree": 0}, "on_each_pair's_order": {"agree": 1, "disagree": 0}, "mean_difference": -222.0, "mean_absolute_difference_as_percent_of_the_mean_size": 6.1, "mean_absolute_difference_in_changes_between_members_as_percent_of_their_mean_size": 183.7}}}]}